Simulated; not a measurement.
{"formula": "CuMg14AlO16", "space_group": "P4/mmm", "property": "quasiparticle band gap", "method": {"name": "G₀W₀ from r²SCAN with the DFT code's correction for the incomplete basis, without phonons or spin–orbit coupling, but for the values that name the coupling", "program": "The DFT code, with the basis correction from", "known_error": "In our tests on 40 compounds of Cu, G₀W₀ from r²SCAN with the basis correction and the self-energy's diagonal alone missed 26 measured band gaps by 0.3 eV on average (by 14% in the median) and by 0.8 at worst, and was too wide in 6 and too narrow in 20. It lay from 0.19 eV below to 0.78 eV above the 14 measured optical gaps, which excitons can lower, and differed from them by 7% in the median. Spin–orbit coupling was included in those tests."}, "notes": ["Whether the gap is direct is left open, since the calculated cell is nearly 16 copies of a smaller one, whose bands it folds together.", "For the gap with spin–orbit coupling, each band edge is moved as the coupling moves it in r²SCAN.", "Excitons absorb light below this gap: by some tens of meV in a covalent semiconductor, by up to several tenths of an eV in an oxide, and by 1 to 4 eV where molecular ions or separate groups, such as NO₂⁻ or VO₄³⁻, hold them.", "The remaining notes are on the crystal's structure and ground state.", "r²SCAN binds monovalent Cu in oxides too weakly against divalent Cu and the metal, by about 0.1 eV for each Cu atom in our test against measurement. So it makes Cu₂O unstable against CuO and Cu, though the real one is stable."], "caution": "The crystal's structure or ground state is in some doubt; see the notes after the results.", "values": {"band_gap_eV": 3.41, "gap_type": null, "least_direct_gap_eV": null, "numerical_error_eV": 0.3, "quasiparticle_weight_at_valence_top": 0.74, "quasiparticle_weight_at_conduction_bottom": 0.85, "gap_between_the_same_states_in_r²SCAN_eV": 0.99, "gap_between_the_same_states_with_bare_exchange_eV": 13.2, "band_gap_with_spin_orbit_eV": 3.4}, "structure": {"cell": {"a": 8.441, "c": 4.178}, "sites": [["Cu", "1a", 0, 0, 0], ["Mg", "2f", 0, 0.5, 0], ["Mg", "4j", 0.2447, 0.2447, 0], ["Mg", "4m", 0.2453, 0, 0.5], ["Mg", "4o", 0.2479, 0.5, 0.5], ["Al", "1c", 0.5, 0.5, 0], ["O", "1b", 0, 0, 0.5], ["O", "1d", 0.5, 0.5, 0.5], ["O", "2e", 0, 0.5, 0.5], ["O", "4k", 0.2509, 0.2509, 0.5], ["O", "4l", 0.269, 0, 0], ["O", "4n", 0.2717, 0.5, 0]], "relaxed_in": "r²SCAN", "starting_structure": "a calculated one from the Alexandria database"}, "ground_state": {"method": "r²SCAN", "program": "dft", "energy_above_hull_meV_per_atom": 71, "band_gap_eV": 0.98, "magnetic_order": "none"}, "notes_on_the_results": {"notes": ["On 54 k-points, with the screening and the empty bands cut off at 100 eV, G₀W₀'s gap is an unconverged 2.66 eV between the final edge states. Extrapolating the mesh, from 32 and 54 points, changes that by −0.01 eV. The DFT code's own correction for the incomplete basis, taken from two further runs on that finer mesh, one without it and one with it and with the program's own choice of bands and screening cutoff, changes it by +0.75 eV. The numerical error is about ±0.30 eV, mostly from the basis. The basis's share of that error isn't measured for this crystal, but is taken as 40% of the correction, and at least 0.25 eV.", "G₀W₀ more than doubles r²SCAN's gap, so it depends more than usual on that start. In our tests on 14 such crystals (with an extrapolated basis), a start from HSE06 gave 0.1 to 1.3 eV more, with a median of 0.45.", "The compact d levels of Cu converge very slowly with the basis in GW, so where they form a band edge, the gap rests on the DFT code's correction for that basis, and may be off by a few tenths of an eV.", "Spin–orbit coupling changes r²SCAN's gap by under 0.02 eV.", "As is usual, this G₀W₀ takes only the self-energy's diagonal, and linearises the quasiparticle equation. The weights Z are from the runs without the basis correction.", "The DFT code gives the quasiparticle levels and their correction for the basis, and our own scripts extrapolate them in k-points and interpolate them onto a denser mesh of k-points.", "The remaining notes are on the crystal's structure and ground state.", "Another structure of this formula, one from the Materials Project in space group Pmmm, lies 16 meV per atom below the crystal."]}, "run_times": {"this_property": ["G₀W₀@r²SCAN quasiparticle energies with their ground state (32 atoms, 32 k-points, 805 bands, 100 eV screening cutoff): 27 s on 16 vCPUs (Intel Xeon).", "G₀W₀@r²SCAN quasiparticle energies with their ground state (32 atoms, 54 k-points, 805 bands, 100 eV screening cutoff): 24 s on 60 vCPUs (Intel Xeon).", "r²SCAN single point with band energies (32 atoms, 72 k-points, bands at 14 k-points): 8 s on 16 vCPUs (Intel Xeon).", "G₀W₀@r²SCAN quasiparticle energies without the basis correction, with their ground state (32 atoms, 54 k-points, 805 bands, 100 eV screening cutoff): 2.1 min on 4 vCPUs (Intel Xeon).", "G₀W₀@r²SCAN quasiparticle energies with the basis correction, with their ground state (32 atoms, 54 k-points, 543 bands, 100 eV screening cutoff): 2.6 min on 4 vCPUs (Intel Xeon).", "r²SCAN+SOC single point with band energies (32 atoms, 72 k-points, with a search for the band edges over many further k-points): 26 s on 16 vCPUs (Intel Xeon).", "Together these used 59 vCPU-minutes."]}}